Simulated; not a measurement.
{"material": "a (001) superlattice of rock-salt MgO and BeO, with 7 and 1 planes of cations in turn, stress-free", "wanted": "its permittivity, soft modes and gap, as a capacitor's dielectric", "series": ["a (001) superlattice of rock-salt MgO and BeO, stress-free: the number of planes of each changes", "a (hkl) superlattice of rock-salt MgO and BeO, with 7 and 1 planes of cations in turn, stress-free: the layers' plane changes"], "method": "Plane-wave PAW DFT in VASP 6.6.1 (a patched build, r10), at 0 K and without spin, in a neutral periodic cell, Mg₁₄Be₂O₁₆. It has a cutoff of 600 eV, mostly the GW potentials, a correction for Pulay stress, and 9 k-points, moved a quarter of a step off Γ. The learned potential PET-MAD searched for distortions from 34 shaken starts, and PBEsol relaxed its lowest 2 minima and went on from the lowest. Each functional relaxed the atoms and the lattice itself, and went on downhill wherever a vibration at Γ was unstable, alone or with a strain, whose stiffness was taken from the learned potential. So only distortions with this cell's period were tried. PBEsol then relaxed the cell again from the lowest minimum of at least eight more searches, each four times as long as the first and from another seed. None ended in another form of this phase that was clearly lower. Lower forms may remain. Force constants are by central differences: along all 93 directions in PBEsol, and along the soft and polar ones (15 in r²SCAN+rVV10 and 17 in the LDA) in the others, with PBEsol's between the rest. Optical permittivities and Born charges are by perturbation theory, which VASP doesn't have for meta-GGAs. So each permittivity that is labelled r²SCAN+rVV10 has that functional's structure and forces, but PBEsol's optical part and Born charges on that structure. For fields of 1 MV/cm, the atoms are relaxed at fixed strain under the field's forces on their zero-field Born charges, with the symmetry that the field leaves. Gaps are on a finer mesh through Γ. A hybrid's is for the r²SCAN+rVV10 structure, as PBEsol's gap there plus the hybrid's change from it on a coarse mesh. The dielectric-dependent hybrid is PBE0 with its share of exact exchange set to 1 over PBEsol's mean optical permittivity there.", "definitions": "Permittivities are relative and at fixed strain, for one domain with classical ions at 0 K, and have no part from moving walls, hopping defects or carriers. a, b and c are the conventional axes of the ideal rock-salt structure, as this cell deforms them. Where it shears them, values along a, b and c are along the three perpendicular directions that lie nearest to them. A mean is a third of the trace. A numerical range is for every force constant being 0.1 eV/Å² stiffer or softer, and a permittivity is given as over a value where a direction that carries a dipole is too flat to resolve. The permittivity between two fields is the change in electric displacement over the change in field, each applied to the relaxed cell. An axis's soft mode is the lowest transverse vibration that gives at least a tenth of the ions' permittivity along it, or else the one that gives most. Where several give about a tenth, a slight change in the forces can change which that is. A negative frequency is an imaginary one. A polar distortion is one that allows a polarisation which the ions on their ideal sites wouldn't, and may be only a dopant's off-centring. Shifts are from the nearest ideal sites, less the anions' mean shift. Their polarisation has no part from the electrons, and includes that of the atoms that move around a dopant or vacancy, which isn't ferroelectricity. Space groups hold within 0.012 Å, and coordinations are Hoppe's effective ones. A cell's framework is the bonds of the cations on Mg's sites, up to 1.3 times each one's mean length. The cell counts as its phase while it keeps most of the ideal framework's bonds, gains few others, and keeps roughly its shape, so it may be tilted, distorted, or rebuilt around a dopant.", "known_errors": ["Against measurements, where the first method is judged by marks that were set beforehand. In these checks alone, a cell with any polar distortion counts as having a 1/ε of 0, since none of the measured crystals is ferroelectric.", "1/ε of rock-salt oxides at room temperature, in r²SCAN+rVV10, PBEsol and the LDA: 4 values are off by a mean 20%, 32% and 29%, or with signs −18%, −32% and −27% (mark 20%). That passes.", "1/ε between undoped oxides or their axes, in r²SCAN+rVV10, PBEsol and the LDA: 20 changes are off by 23%, 24% and 26% of their mean size (mark 50%); the sign is right in 20, 20 and 20 of 20 (mark 80%). That passes. Scored again afterwards, with each polar cell's own permittivity: 20 changes are off by 24%, 26% and 26% of their mean size; the sign is right in 20, 19 and 20 of 20.", "The permittivity in a field has no check against measurements for such oxides.", "Undoped oxides' soft modes at room temperature, in r²SCAN+rVV10, PBEsol and the LDA: 11 values are off by a mean 17%, 27% and 15%, or with signs −14%, −27% and −9% (mark 15%). That misses.", "Undoped oxides' lattice constants at room temperature, in r²SCAN+rVV10, PBEsol and the LDA: 12 values are off by a mean 0.2%, 0.3% and 1.2%, or with signs −0.2%, −0.3% and −1.2% (mark 0.5%). That passes.", "Undoped oxides' optical permittivity, which for the first method is PBEsol's on its structure, in r²SCAN+rVV10, PBEsol and the LDA: 7 values are off by a mean 15%, 16% and 15%, or with signs 15%, 16% and 15% (mark 10%). That misses.", "Undoped oxides' gaps, mostly optical ones, in HSE06, the dielectric-dependent hybrid, r²SCAN+rVV10, PBEsol and the LDA: 18 values are off by a mean 8%, 6%, 29%, 42% and 40%, or with signs −2.6%, 3.0%, −29%, −42% and −40% (mark 10%); 11 changes are off by 38%, 20%, 38%, 48% and 43% of their mean size (mark 50%); the sign is right in 10, 11, 10, 9 and 10 of 11 (mark 80%). That passes.", "No superlattice has a check against measurements.", "Measured films of about Mg₁₃Be₃O₁₆ have a permittivity of 18 (Lee and others), nearly twice MgO's, which this method misses: r²SCAN+rVV10 gives about 9.6, against MgO's 9.5.", "A finer k-mesh moved a soft mode's force constant by up to 0.1 eV/Å² in rutile, anatase and SrTiO₃, which is about 3% of a permittivity of 100, and 30% of one of 1,000. Equivalent axes can differ by as much. Four cases were repeated whole on finer meshes, which moved their gaps by under 1%.", "In the first 63 repeats in Quantum ESPRESSO, with other potentials, PBEsol's 1/ε differed by a median 3%. Soft crystals differed more: KTaO₃'s permittivity was about 330 here and 2,500 there, and BaO's 109 and 75.", "The learned potential slightly favours polar forms. Of the first 135 cells that were searched again from another seed, two ended lower, by 1 and 4 meV per formula unit. "], "static_permittivity_normal_to_the_layers": {"r²SCAN+rVV10": 10.9, "PBEsol": 13.0, "LDA": 14.7}, "static_permittivity_along_a_b_c": {"r²SCAN+rVV10": [9.42, 9.23, 10.9], "PBEsol": [10.2, 10.0, 13.0], "LDA": [9.65, 9.55, 14.7]}, "mean_static_permittivity": {"r²SCAN+rVV10": 9.84, "PBEsol": 11.1, "LDA": 11.3}, "optical_permittivity_along_a_b_c": {"PBEsol on the r²SCAN+rVV10 structure": [3.16, 3.15, 3.2], "PBEsol": [3.18, 3.18, 3.22], "LDA": [3.13, 3.12, 3.16]}, "normal to the layers": {"static_permittivity's_numerical_range": {"r²SCAN+rVV10": [10.8, 11.0], "PBEsol": [12.8, 13.2], "LDA": [14.5, 15.0]}, "permittivity_between_fields_of_±1_MV_per_cm": {"r²SCAN+rVV10": 10.9, "PBEsol": 13.0, "LDA": 14.7}, "polarisation_gained_in_each_field_uC_per_cm2": {"r²SCAN+rVV10": [0.87, 0.87], "PBEsol": [1.06, 1.06], "LDA": [1.21, 1.21]}, "energy_stored_in_each_field_J_per_cm3": {"r²SCAN+rVV10": [0.44, 0.44], "PBEsol": [0.53, 0.53], "LDA": [0.61, 0.61]}}, "soft_mode_along_a_b_c_per_cm": {"r²SCAN+rVV10": [407, 411, 269], "PBEsol": [383, 386, 246], "LDA": [402, 406, 287]}, "its_share_of_the_ions'_permittivity": {"r²SCAN+rVV10": [0.65, 0.62, 0.11], "PBEsol": [0.68, 0.71, 0.3], "LDA": [0.66, 0.66, 0.51]}, "the_cell's_lowest_and_highest_optical_vibration_per_cm": {"PBEsol": [100, 860]}, "gap_eV": {"r²SCAN+rVV10": 5.51, "PBEsol": 4.5, "LDA": 4.92, "HSE06": 6.45, "dielectric-dependent hybrid": 7.85}, "dielectric-dependent_hybrid's_share_of_exact_exchange": 0.316, "space_group": {"r²SCAN+rVV10": "P2_1, with a polar distortion", "PBEsol": "P2_1, with a polar distortion", "LDA": "Pmc2_1, with a polar distortion"}, "a_b_c_A": {"r²SCAN+rVV10": [4.197, 4.191, 4.119], "PBEsol": [4.225, 4.22, 4.118], "LDA": [4.18, 4.176, 4.043]}, "angles_deg": {"r²SCAN+rVV10": [90.5, 90.0, 90.0], "PBEsol": [90.4, 90.0, 90.0], "LDA": [90.0, 90.0, 90.0]}, "volume_per_formula_unit_A3": {"r²SCAN+rVV10": 18.12, "PBEsol": 18.35, "LDA": 17.64}, "mean_polar_shift_of_Mg_along_a_b_c_A": {"r²SCAN+rVV10": [0.036, 0.0, 0.0], "PBEsol": [0.038, 0.0, 0.0], "LDA": [0.038, 0.0, 0.0]}, "polarisation_of_the_ions'_shifts_by_formal_charges_uC_per_cm2": {"r²SCAN+rVV10": 13.5, "PBEsol": 13.2, "LDA": 13.1}, "what_explains_them_in_r²SCAN+rVV10": {"by_element": {"Mg": {"mean_bond_A": 2.09, "shortest_bond_A": 1.99, "coordination": 6.0, "largest_shift_A": 0.14, "mean_PBEsol_born_charge_along_a_b_c_e": [1.97, 1.97, 1.96]}, "Be": {"mean_bond_A": 1.592, "shortest_bond_A": 1.556, "coordination": 2.9, "largest_shift_A": 0.61, "mean_PBEsol_born_charge_along_a_b_c_e": [1.89, 1.66, 2.11]}, "O": {"largest_shift_A": 0.32, "mean_PBEsol_born_charge_along_a_b_c_e": [-1.96, -1.93, -1.97]}}, "framework's_bonds": {"ideal": 96, "lost": 6, "new": 0}, "valence_edge": {"over_the_mean_potential_at_the_oxygen_cores_eV": 121.51, "elements'_shares": {"O": 0.97}}, "conduction_edge": {"over_the_mean_potential_at_the_oxygen_cores_eV": 127.02, "elements'_shares": {"O": 0.5, "Mg": 0.39, "Be": 0.11}}}, "changes": {"from": "rock-salt MgO, stress-free", "1000 over the mean static permittivity": {"r²SCAN+rVV10": -4.1, "PBEsol": -8.9, "LDA": -17.9, "methods_agree_on_the_sign": "yes"}, "the gap, in eV": {"r²SCAN+rVV10": -0.24, "PBEsol": -0.15, "LDA": -0.12, "HSE06": -0.21, "dielectric-dependent hybrid": -0.26, "methods_agree_on_the_sign": "yes"}}, "r²SCAN+rVV10_structure": {"cell_A": [[4.197, 0.0, 0.0], [0.0, 4.191, -0.018], [0.0, -0.074, 16.477]], "fractional_positions": {"Mg": "0.0065 0.9941 0.9944; 0.9976 0.4922 0.1207; 0.5002 0.9900 0.1215; 0.4951 0.4777 0.9937; 0.9991 0.9958 0.2481; 0.9988 0.5001 0.3750; 0.4988 0.9999 0.3750; 0.4985 0.4953 0.2480; 0.9985 0.0047 0.5020; 0.0002 0.5100 0.6285; 0.4976 0.0078 0.6293; 0.4991 0.5042 0.5019; 0.9951 0.0223 0.7563; 0.5065 0.5059 0.7556", "Be": "0.0771 0.5988 0.8588; 0.5771 0.9012 0.8912", "O": "0.4975 0.4906 0.1211; 0.4997 0.9898 0.9882; 0.9935 0.4869 0.9974; 0.9999 0.9917 0.1212; 0.4988 0.4999 0.3750; 0.4991 0.9954 0.2480; 0.9985 0.4958 0.2482; 0.9988 0.0001 0.3750; 0.4999 0.5083 0.6288; 0.4985 0.0042 0.5018; 0.9991 0.5046 0.5020; 0.9975 0.0094 0.6289; 0.4402 0.5565 0.8746; 0.4935 0.0131 0.7526; 0.9997 0.5102 0.7618; 0.9402 0.9435 0.8754"}}, "notes_on_the_results": {"doubts": ["The functionals end in different space groups, which adds to their differences."]}, "run_times": ["a search with the learned potential PET-MAD, 3 runs (8 to 32 atoms): 26 to 112 s each on 16 vCPUs (AMD EPYC).", "PBEsol relaxation in VASP, 6 runs (32 atoms): 82 to 164 s each on 32 vCPUs (AMD EPYC, Intel Xeon).", "PBEsol forces on displaced atoms in VASP, 4 runs (32 atoms): 550 to 1,020 s each on 32 vCPUs (AMD EPYC, Intel Xeon).", "r²SCAN+rVV10 relaxation in VASP (32 atoms): 580 s on 32 vCPUs (AMD EPYC).", "PBEsol permittivity and Born charges by perturbation theory in VASP, 2 runs (32 atoms): 258 to 290 s each on 32 vCPUs (AMD EPYC).", "r²SCAN+rVV10 forces on displaced atoms in VASP, 4 runs (32 atoms): 255 to 661 s each on 32 vCPUs (AMD EPYC).", "r²SCAN+rVV10 relaxation under constant forces in VASP (32 atoms): 222 s on 32 vCPUs (Intel Xeon).", "PBEsol relaxation under constant forces in VASP (32 atoms): 104 s on 32 vCPUs (AMD EPYC).", "LDA relaxation in VASP (32 atoms): 330 s on 32 vCPUs (AMD EPYC).", "LDA forces on displaced atoms in VASP, 3 runs (32 atoms): 54 to 387 s each on 32 vCPUs (AMD EPYC, Intel Xeon).", "LDA permittivity and Born charges by perturbation theory in VASP (32 atoms): 242 s on 32 vCPUs (AMD EPYC).", "LDA relaxation under constant forces in VASP (32 atoms): 137 s on 32 vCPUs (AMD EPYC).", "a search with the learned potential PET-MAD, 8 runs (32 atoms): 100 to 175 s each on 32 vCPUs (AMD EPYC, Intel Xeon).", "r²SCAN+rVV10 levels on a fine mesh in VASP (32 atoms): 244 s on 32 vCPUs (AMD EPYC).", "PBEsol levels on a fine mesh in VASP, 2 runs (32 atoms): 96 to 106 s each on 32 vCPUs (AMD EPYC).", "LDA levels on a fine mesh in VASP (32 atoms): 96 s on 32 vCPUs (Intel Xeon).", "HSE06 single point in VASP, 3 runs (8 to 32 atoms): 30 to 260 s each on 32 vCPUs (AMD EPYC).", "dielectric-dependent hybrid single point in VASP (32 atoms): 212 s on 32 vCPUs (Intel Xeon).", "PBEsol relaxation in VASP, 4 runs (8 to 16 atoms): 9 to 29 s each on 16 vCPUs (AMD EPYC, Intel Xeon).", "PBEsol forces on displaced atoms in VASP (16 atoms): 86 s on 16 vCPUs (AMD EPYC).", "r²SCAN+rVV10 relaxation in VASP, 2 runs (8 to 16 atoms): 57 to 439 s each on 16 vCPUs (AMD EPYC, Intel Xeon).", "PBEsol permittivity and Born charges by perturbation theory in VASP (16 atoms): 111 s on 16 vCPUs (Intel Xeon).", "r²SCAN+rVV10 forces on displaced atoms in VASP (16 atoms): 383 s on 16 vCPUs (AMD EPYC).", "LDA relaxation in VASP, 2 runs (8 to 16 atoms): 5 to 36 s each on 16 vCPUs (Intel Xeon).", "LDA forces on displaced atoms in VASP (16 atoms): 42 s on 16 vCPUs (AMD EPYC).", "PBEsol levels on a fine mesh in VASP, 2 runs (8 to 16 atoms): 25 to 38 s each on 16 vCPUs (AMD EPYC, Intel Xeon)."]}